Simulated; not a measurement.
{"formula": "BiRhTeO6", "space_group": "P-31c", "property": "spin–orbit splittings at the band edges", "method": {"name": "r²SCAN with spin–orbit coupling", "program": "dft", "known_error": "In our tests on 11 semiconductors with no atom heavier than tellurium, r²SCAN's split-off energies were typically 5% under the measured ones (in Carrier and Wei, arXiv:cond-mat/0403409), while its gaps are usually too narrow, and its spin splittings have had only one test against measurement (Sakano et al., arXiv:1205.3005)."}, "notes": ["The bands, and so the gap, were made self-consistent with spin–orbit coupling, with no atom moved.", "The crystal has an inversion, which with time reversal keeps every level twofold, so no band's spins are split.", "Coordinates of k are in the reciprocal axes of the conventional cell.", "The remaining notes are on the crystal's structure and ground state.", "In our tests on compounds of Rh, Ir, Pd, Pt or Au with oxygen or a halogen, the gap in r²SCAN was typically 30 to 50% narrower than HSE06's, which may itself be too wide.", "With spin–orbit coupling a gap in r²SCAN is usually too narrow, so it needn't be nearer the real one than the gap without."], "values": {"r²SCAN_gap_without_the_coupling_eV": 1.4, "r²SCAN_gap_with_the_coupling_eV": 1.22, "valence_top_at": "near k = (0.67, −0.33, 0.25)", "conduction_bottom_at": "M", "valence_spin_splitting_meV": 0, "valence_spin_splitting_coefficient_α_eV_Å": 0, "conduction_spin_splitting_meV": 0, "conduction_spin_splitting_coefficient_α_eV_Å": 0}, "structure": {"cell": {"a": 5.24, "c": 9.946}, "sites": [["Bi", "2b", 0, 0, 0], ["Rh", "2c", "1/3", "2/3", 0.25], ["Te", "2d", "2/3", "1/3", 0.25], ["O", "12i", 0.012, 0.3706, 0.6414]], "relaxed_in": "r²SCAN", "starting_structure": "a calculated one from the Alexandria database"}, "ground_state": {"method": "r²SCAN", "program": "dft", "energy_above_hull_meV_per_atom": 0, "magnetic_order": "none"}, "notes_on_the_results": {"notes": ["Without the coupling, neither edge is a threefold level that lies clear of the other bands, so no split-off energy is given."]}, "run_times": {"this_property": ["r²SCAN+SOC single point with band energies (18 atoms, 48 k-points, with a search for the band edges over many further k-points): 15 s on 16 vCPUs (AMD EPYC)."]}}